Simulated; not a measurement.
{"formula": "MnB", "space_group": "Pnma", "property": "relaxed structure and ground state", "method": {"name": "vdW-DF2", "program": "VASP 6.6.1", "in_general": "The crystal is relaxed with density functional theory in VASP, a plane-wave PAW code, using vdW-DF2, a nonlocal van der Waals functional, with spin. DFT starts from a learned potential's guess (PET-MAD or PET-OMat) where that lies near the starting structure, and from the starting structure too where the guess goes far. A few collinear magnetic orders are tried wherever a moment survives, and the relaxation keeps the starting symmetry unless such an order lowers it. All this is at 0 K, for perfectly ordered crystals, without zero-point energy, spin–orbit coupling or a Hubbard U. VASP gives the energies, forces and stresses, and our own optimiser moves the atoms and the cell, with the stress corrected for the finite cutoff.", "caveats": ["This functional's exchange is a GGA's, which makes a magnetic insulator's gap far too narrow, or closes it. In our test rev-vdW-DF2 gave NiCl₂ 1.0 eV, where HSE06 gave 4.2."]}, "notes": ["This functional's exchange is a GGA's, which makes a magnetic insulator's gap far too narrow, or closes it. In our test rev-vdW-DF2 gave NiCl₂ 1.0 eV, where HSE06 gave 4.2."], "values": {"volume_Å3_per_atom": 8.72, "density_g_per_cm3": 6.26, "formation_energy_eV_per_atom": -0.329, "band_gap_eV": 0.0, "magnetic_order": "ferromagnetic", "net_spin_moment_μB_per_formula_unit": 1.88, "largest_atomic_spin_moment_μB": 1.86}, "structure": {"cell": {"a": 5.57, "b": 3.003, "c": 4.171}, "sites": [["Mn", "4c", 0.1749, 0.25, 0.1213], ["B", "4c", 0.0324, 0.25, 0.6108]], "relaxed_in": "vdW-DF2", "starting_structure": "a measured one from the Crystallography Open Database", "before_relaxation": {"space_group": "Pnma", "cell": {"a": 5.563, "b": 2.977, "c": 4.147}, "sites": [["Mn", "4c", 0.1759, 0.25, 0.1208], ["B", "4c", 0.0341, 0.25, 0.6128]]}}, "measured": ["Measured at 300 K: a = 5.563 Å, b = 2.977 Å and c = 4.147 Å (Bocarsly et al., Chemistry of Materials, 2019; COD 4003013). The relaxed volume is 1.6% larger. In the measured cell, the relaxed fractional coordinates put every atom within 0.02 Å of its measured place."], "notes_on_the_results": {"notes": ["Relaxed MnB: space group Pnma, 8 atoms in the primitive cell, 8.72 Å³ per atom, 6.26 g/cm³", "Neighbours: Mn has 7 B at 2.19 to 2.27 Å and 10 Mn at 2.66 to 3.00 Å. B has 2 B at 1.80 Å (113° apart) and 7 Mn at 2.19 to 2.27 Å.", "Formation energy: −0.329 eV per atom, from antiferromagnetic γ-Mn (space group I4/mmm, not its usual form) and α-rhombohedral B (space group R-3m).", "Magnetism: ferromagnetic, with a net moment of 1.88 μB per formula unit (μ₀M = 1.255 T). The moments within atomic spheres, whose radii are about 0.4 of each atom's shortest bond and so grow with it, are Mn 1.86, B −0.06 μB.", "This is the lowest state found from 18 collinear starts. On the structure relaxed from parallel spins, rougher runs with fewer k-points give the states these energies in meV per Mn, by the share of Mn–Mn pairs that are opposed: parallel, 0; none at 2.66 Å, half at 2.70 Å and half at 2.98 Å, +69; half at 2.66 Å, half at 2.70 Å and none at 2.98 Å, +85; half at 2.66 Å, half at 2.70 Å and half at 2.98 Å (1.2 to 1.5 μB on Mn), +117; all at 2.66 Å, none at 2.70 Å and all at 2.98 Å (1.4 μB on Mn), +155. With each relaxed and with the full k-points, the best other state lies 57 meV per Mn higher. The list leaves out further states, from +132 up.", "Band gap (vdW-DF2): none, so it is a metal. The density of states at the Fermi level, averaged over about 0.1 eV, is 0.51 per eV per atom. Its spin polarisation is 30%, in favour of the majority spin."]}, "run_times": {"this_calculation": ["VASP, vdW-DF2 single point, 15 runs (8 atoms): from 30 s (336 k-points, light settings) to 1.9 min (630 k-points, spin-polarised) on 16 vCPUs, summing to 16 min.", "VASP, vdW-DF2 single point, 11 runs (16 atoms, spin-polarised): from 2.1 min (180 k-points, light settings) to 5.2 min (320 k-points) on 32 vCPUs (AMD EPYC), summing to 37 min.", "The learned potential PET-OMat, finite-difference Hessian to precondition DFT's relaxation, 3 runs: from 7 s (8 atoms) to 11 s (16 atoms) on 4 vCPUs, summing to 29 s.", "VASP, vdW-DF2 relaxation (8 atoms, 280 k-points, spin-polarised, 4 steps): 3.7 min on 16 vCPUs (AMD EPYC).", "VASP, vdW-DF2 relaxation, 2 runs (16 atoms, spin-polarised): 7.9 min (150 k-points, 4 steps) and 11 min (144 k-points, 5 steps) on 32 vCPUs.", "VASP, vdW-DF2 single point with band energies (8 atoms, 630 k-points, bands at 282 k-points, spin-polarised): 4.0 min on 16 vCPUs (AMD EPYC).", "Together these used 36 vCPU-hours."]}}